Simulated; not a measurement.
{"formula": "NiRhP", "space_group": "P4/nmm", "property": "Seebeck coefficient against doping and temperature", "of": {"carriers": "holes"}, "method": {"name": "Boltzmann equation at a constant relaxation time, on r²SCAN's bands with spin–orbit coupling", "program": "The DFT code and BoltzTraP2 26.3.1", "known_error": "In our tests on six undoped semimetals at 300 K, it had the wrong sign in four, and missed the measured coefficients by 9 to 177 μV/K. In later tests with the DFT code on ScAs and WSi₂, whose bands overlap by over 1 eV, it had the right signs, and missed their small coefficients by up to 7 μV/K. Our only test on a doped crystal whose bands overlap by over 0.1 eV in r²SCAN was Cu₃SbSe₄, which is really a semiconductor, and there it missed measured coefficients by up to 340 μV/K."}, "notes": ["Each mass is that of one parabolic band with as many holes and the same conductivity or Seebeck coefficient. Those are of the holes alone, and count the undoped crystal's own among them.", "The values without an axis are for grains of all orientations side by side.", "While one sign of carrier conducts, the coefficient depends on how the relaxation time changes with energy, and not on its length. The second set of values has scattering in proportion to the density of states, which in doped crystals missed measurements by more, nearly always falling short, and sometimes had the wrong sign. Among undoped semimetals it had the measured sign in CoSi, NbP, NbAs, TaAs and ScAs, but on r²SCAN's bands not in Fe₂VAl.", "Doping only moves the Fermi level in the static crystal's bands, which is crude at 10²¹ per cm³. Phonon drag and polarons are left out, and whether the crystal can be so doped or so heated isn't calculated."], "caution": "Some of these results are doubtful; see the notes after them.", "values": {"net_doping_per_cm3": [1e+18, 1e+19, 1e+20, 1e+21], "seebeck_coefficient_microvolt_per_K": {"300 K": [-6, -6, -6, -6], "600 K": [-11, -11, -11, -10], "900 K": [-16, -15, -15, -13]}, "seebeck_coefficient_with_scattering_by_density_of_states_microvolt_per_K": {"300 K": [-6, -6, -6, -9], "600 K": [-12, -12, -13, -19], "900 K": [-18, -18, -19, -28]}, "seebeck_coefficient_by_axis_microvolt_per_K": {"a": {"300 K": [-7, -7, -8, -8], "600 K": [-14, -14, -14, -13], "900 K": [-18, -18, -18, -16]}, "c": {"300 K": [-3, -3, -3, -2], "600 K": [-6, -6, -6, -5], "900 K": [-9, -9, -9, -7]}}, "conductivity_over_relaxation_time_1e18_per_ohm_m_s": {"300 K": [210, 210, 200, 190], "600 K": [210, 210, 200, 190], "900 K": [210, 210, 210, 190]}, "conductivity_over_relaxation_time_by_axis_1e18_per_ohm_m_s": {"a": {"300 K": [210, 210, 210, 190], "600 K": [210, 210, 210, 190], "900 K": [210, 210, 210, 200]}, "c": {"300 K": [190, 190, 190, 190], "600 K": [190, 190, 190, 190], "900 K": [190, 190, 190, 190]}}, "undoped_seebeck_coefficient_microvolt_per_K": {"300 K": -6, "600 K": -11, "900 K": -16}, "undoped_seebeck_coefficient_with_scattering_by_density_of_states_microvolt_per_K": {"300 K": -6, "600 K": -12, "900 K": -18}, "undoped_seebeck_coefficient_by_axis_microvolt_per_K": {"a": {"300 K": -7, "600 K": -14, "900 K": -18}, "c": {"300 K": -3, "600 K": -6, "900 K": -9}}, "undoped_conductivity_over_relaxation_time_1e18_per_ohm_m_s": {"300 K": 210, "600 K": 210, "900 K": 210}, "undoped_conductivity_over_relaxation_time_by_axis_1e18_per_ohm_m_s": {"a": {"300 K": 210, "600 K": 210, "900 K": 210}, "c": {"300 K": 190, "600 K": 190, "900 K": 190}}, "undoped_carriers_of_each_sign_per_cm3": {"300 K": 1.6e+21, "600 K": 1.7e+21, "900 K": 1.8e+21}, "fermi_level_below_the_valence_band_top_eV": {"300 K": [0.97, 0.97, 0.98, 1.07], "600 K": [0.97, 0.97, 0.98, 1.07], "900 K": [0.97, 0.97, 0.98, 1.06]}, "conductivity_mass_in_electron_masses": {"300 K": [0.51, 0.51, 0.52, 0.6], "600 K": [0.52, 0.52, 0.53, 0.62], "900 K": [0.55, 0.55, 0.56, 0.65]}, "seebeck_mass_in_electron_masses": {"300 K": [0.41, 0.41, 0.41, 0.43], "600 K": [0.42, 0.42, 0.43, 0.47], "900 K": [0.46, 0.46, 0.46, 0.53]}, "overlap_of_these_bands_eV": 1.6}, "structure": {"origin_choice": 2, "cell": {"a": 3.491, "c": 5.833}, "sites": [["Ni", "2a", 0.75, 0.25, 0], ["Rh", "2c", 0.25, 0.25, 0.3682], ["P", "2c", 0.25, 0.25, 0.753]], "relaxed_in": "r²SCAN", "starting_structure": "a calculated one from the Materials Project"}, "ground_state": {"method": "r²SCAN", "program": "dft", "energy_above_hull_meV_per_atom": 0, "magnetic_order": "none"}, "notes_on_the_results": {"notes": ["The undoped crystal's own electrons and holes change the coefficient by 10 μV/K or more up to 10²¹ per cm³ at 300 K, up to 10²¹ at 600 K and up to 10²¹ at 900 K, and the second set's often at heavier doping and lower temperature too. Those values, of which some even have their sign reversed, hang on the overlap, and on giving electrons and holes the same relaxation time. r²SCAN can close a real gap.", "The bands have an overlap of 1.60 eV, against an overlap of 1.62 eV without spin–orbit coupling. A narrow gap or an overlap can change much with the method, and these results with it.", "Within 0.3 eV of their top, the valence bands have maxima at Z (one valley). Valleys with a barrier of under 15 meV between them count as one.", "BoltzTraP2 interpolated the bands from 830 k-points that symmetry leaves distinct, and misses further points in and around the overlap by about 4 meV.", "If the real crystal has a gap, even HSE06 may leave it too narrow or closed, since the structure was relaxed without one, which can move the bonds that set it.", "The undoped values hang on the overlap, and the coefficient above all on the assumption that electrons and holes have the same relaxation time.", "No doping that was calculated gives the coefficient the carriers' own sign, so they have no power factor."]}, "run_times": {"this_property": ["r²SCAN+SOC single point with band energies, 4 runs (6 atoms, 720 k-points): from 15 s (bands at 65 k-points) to 24 s (bands at 256 k-points) on 16 vCPUs (AMD EPYC), summing to 81 s.", "BoltzTraP2, band interpolation and Boltzmann transport (6 atoms, 11 bands, 830 irreducible k-points): 50 s on 4 vCPUs (AMD EPYC).", "BoltzTraP2, band interpolation and search for valleys (6 atoms, 11 bands, 830 irreducible k-points): 38 s on 4 vCPUs (AMD EPYC).", "Together these used 27 vCPU-minutes."]}}